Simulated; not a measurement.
{"material": "Pnma Co₂Si(100) on Pnma SrZnO₂(100)", "family": "metals on semiconductors and insulators", "design": {"substrate": "SrZnO2", "film": "Co2Si", "fit": 1}, "method": "One abrupt interface between two stoichiometric slabs in vacuum, at 0 K, with the film strained to the substrate. Indices are on the axes of each space group's standard setting. Each crystal was relaxed beforehand in r²SCAN+rVV10 in VASP. The learned potential PET-MAD ranked its faces and endings, and with D3 chose the arrangement, and but for magnetic metals and some other magnets set the film's thinning and inner displacements and each slab's far face, which DFT holds as they are. r²SCAN+rVV10 in our DFT code (PAW, 480 eV, dipole correction) relaxed up to 6 Å on each side of the interface, and the same atoms of each slab alone, for up to three pairs of endings. The values are those of the pair with the highest work of separation less the cost of its two cuts, which is the potential's less what the bare slabs gain in DFT. Band edges are those of the unstrained bulk crystals in HSE06, plus any spin–orbit shift from r²SCAN in VASP, lined up by the atoms' potentials in each slab's middle, and followed to the interface along any field there.", "check_against_measurements": {"summary": "The barriers were compared with published measurements on 249 pairs, whatever face was measured and with a pair's two barriers related by its measured gap, and were 0.45 eV off for electrons and 0.53 for holes (root mean square), with the largest misses on wide gaps. Their differences between two substrates under one metal beat predicting none, though for electrons only narrowly without the gaps of over 5 eV, but those between two metals on one substrate didn't: they were 0.44 eV off against 0.38, though 70% of those measured at 0.2 eV or more had the right sign. The works were compared with those of 62 pairs, mostly from liquid drops on ceramics or glass and then raised by 28% (the median by which the solid metals' calculated surface energies exceed their liquids' measured surface tensions), and were 0.76 J/m² too high on average, most of all on nitrides, SiC and diamond, and their differences were worse than predicting none (1.04 against 0.54 J/m²). The dipole is unchecked. Where two metals' barriers were calculated to differ by 0.65 eV or more, the measured difference was typically a third of that, so a ranking of metals is the calculation's, and may not hold in real contacts. The 25 electron barriers that were calculated at 0.6 eV or less, with 1.5 eV or more for holes, were 0.5 eV too low on average. About a fifth of the library was added after this comparison: most of its magnets, ordered alloys and semimetals, every crystal of over 24 atoms, and those with Pr, Nd or a noble gas. Eleven electron barriers with those metals, seven of them Cr's, were then 0.77 eV off, or 0.43 without Cr on BN, which was 2.2 eV too low. Three more were stopped unfinished.", "properties": {"electron barrier": {"bar": "missed, with an error in a change of substrate of 0.63 eV, against a bar of 0.40 and 1.31 for predicting no change", "least_change_taken_as_resolved": "0.65 eV"}, "hole barrier": {"bar": "missed, with an error in a change of substrate of 0.80 eV, against a bar of 0.40 and 1.71 for predicting no change", "least_change_taken_as_resolved": "0.8 eV"}}, "failed": {"a barrier's change between two metals on one substrate": "an error of 0.44 eV, against a bar of 0.40 and 0.38 for predicting no change", "work of separation": "an error in a change of 1.04 J/m², against a bar of 0.45 and 0.54 for predicting no change"}}, "known_limit": "Against measurements of liquid metals on crystals with a gap, this method's works of separation did worse than predicting no change. They are those of ideal, clean faces, and can be many times the measured ones, above all on diamond, SiC and nitrides.", "warnings": ["Co₂Si is taken to have no magnetic order, and so has no spin here, whether or not r²SCAN would give it a moment.", "Nothing tests how far the two crystals would react in time, or whether this interface could be grown. Other faces, endings or oxygen contents can give very different values."], "caution": "Some of these results are doubtful; see the notes after them.", "substrate": {"formula": "SrZnO2", "space_group": "Pnma", "lattice_lengths_A": [5.791, 3.333, 11.318], "face": "(100)", "cells_in_the_ending": 1, "outer_planes_before_relaxing": "Zn, SrO at 0.5 Å, O at 1.4 Å, O at 2.0 Å (the cut goes through a plane of SrZnO₂, and leaves it partly filled, with SrO)", "on_the_relaxed_bare_face": "each element's outermost atom lies at a depth of 0.0 Å for O, 0.1 Å for Zn and 0.7 Å for Sr", "hse06_gap_eV": 3.86, "r2scan_rvv10_gap_without_spin_orbit_coupling_eV": 2.74, "spin_orbit_coupling_included": true, "bare_ionisation_energy_eV": 5.0, "bare_electron_affinity_eV": 1.15}, "film": {"formula": "Co2Si", "space_group": "Pnma", "lattice_lengths_A": [4.798, 3.659, 6.982], "face": "(100)", "cells_in_the_ending": 1, "outer_planes_before_relaxing": "Co, CoSi at 0.7 Å, CoSi at 1.3 Å, Co at 2.0 Å", "on_the_relaxed_bare_face": "each element's outermost atom lies at a depth of 0.0 Å for Co and 0.6 Å for Si", "note": "The lattice lengths are the unstrained crystal's, and the bare levels the strained film's.", "bare_work_function_eV": 4.48}, "fit": "3 cells of Co₂Si(100) on 2 of SrZnO₂(100), with [001] along [010], in 75.4 Å² and 202 atoms; the film is strained by +3.1% and −4.5% in the plane and +0.7% along its normal", "values": {"electron_barrier_eV": 1.48, "hole_barrier_eV": 2.37, "work_of_separation_J_per_m2": 1.71, "shortest_distance_across_A": 1.71, "interface_dipole_eV": 1.85}, "standard_errors": {}, "definitions": {"electron_barrier_eV": "The substrate's conduction edge less the Fermi level.", "hole_barrier_eV": "The Fermi level less the substrate's valence edge.", "work_of_separation_J_per_m2": "The energy to part the interface into two relaxed slabs, with the film still strained.", "shortest_distance_across_A": "The shortest distance between an atom of the substrate and one of the film.", "interface_dipole_eV": "How far joining raises the film's levels against the substrate's, from where a common vacuum level puts them."}, "search": ["the learned potential PET-MAD, with D3's dispersion, relaxed 48 placings of 6 pairs of endings, and has a work of separation of 1.76 J/m² for this one", "SrZnO₂ ends, before relaxing and in one cell of its face, in Zn, SrO at 0.5 Å, O at 1.4 Å, O at 2.0 Å (the cut goes through a plane of SrZnO₂, and leaves it partly filled, with SrO)", "Co₂Si ends, before relaxing and in one cell of its face, in Co, CoSi at 0.7 Å, CoSi at 1.3 Å, Co at 2.0 Å"], "other_endings": ["in the same DFT with SrZnO₂ ending in SrO, Zn at 0.6 Å, O at 1.5 Å, O at 2.1 Å (the cut goes through a plane of SrZnO₂, and leaves it partly filled, with SrO), which ranks 0.17 J/m² behind: electron barrier 1.81 eV, hole barrier 2.04 eV, dipole +1.71 eV and work of separation 1.63 J/m², with a bare ionisation energy of 4.81 eV for SrZnO₂ and Si–O nearest across (its joined cell's furthest atom, of Zn, moved 2.12 Å; less sure, for a rearranged joined cell and the start of a reaction or of mixing)", "in the same DFT with Co₂Si ending in CoSi, CoSi at 0.7 Å, Co at 1.4 Å, Co at 1.8 Å, which ranks 0.35 J/m² behind: electron barrier 2.77 eV, hole barrier 1.08 eV, dipole +0.88 eV and work of separation 1.41 J/m², with a bare work function of 4.80 eV for Co₂Si and Si–O nearest across (its joined cell's furthest atom, of Zn, moved 1.34 Å; less sure, for a rearranged joined cell and the start of a reaction or of mixing)"], "bonding": "shortest distance across 1.71 Å (Si–O, the film's atom first); contacts within 1.17 times their covalent radii and 0.7 Å of both atoms' shortest: Si–O 1.3 per nm² at 1.71 Å, Co–O 4.0 per nm² at 1.85–2.19 Å, Co–Zn 6.6 per nm² at 2.35–2.70 Å, Si–Zn 1.3 per nm² at 2.68 Å, Si–Sr 2.7 per nm² at 3.16–3.23 Å, Co–Sr 5.3 per nm² at 3.23–3.46 Å", "structure": {"cell_A": [[6.666, 0.0, 0.0], [0.0, 11.318, 0.0], [0.0, 0.0, 46.08]], "symbols": "Zn O Sr O O Sr Zn O O Zn Sr O O Sr Zn O O Zn Sr O O Sr Zn O O Zn Sr O O Sr Zn O O Zn Sr O O Sr Zn O O Zn Sr O O Sr Zn O O Zn Sr O O Sr O Zn Zn O Sr O O Sr Zn O O Zn Sr O O Sr Zn O O Zn Sr O O Sr Zn O O Zn Sr O O Sr Zn O O Zn Sr O O Sr Zn O O Zn Sr O O Sr Zn O O Zn Sr O O Sr O Zn Co Co Si Si Co Co Co Co Si Si Co Co Co Co Si Si Co Co Co Co Si Si Co Co Co Co Si Si Co Co Co Co Si Si Co Co Co Co Si Si Co Co Co Co Si Si Co Co Co Co Si Si Co Co Co Co Si Si Co Co Co Co Si Si Co Co Co Co Si Si Co Co Co Co Si Si Co Co Co Co Si Si Co Co Co Co Si Si Co Co", "substrate_atoms": 112, "positions_from_the_learned_potential_A": [[2.5, 6.97, 6.62], [0.84, 5.93, 6.53], [2.5, 4.06, 7.19], [2.5, 8.29, 7.9], [0.83, 2.78, 8.3], [0.83, 7.15, 9.33], [2.5, 9.79, 9.09], [2.5, 5.16, 9.47], [0.83, 10.8, 9.52], [0.83, 4.13, 9.8], [2.5, 1.43, 9.78], [2.5, 8.42, 10.71], [0.83, 2.89, 11.25], [0.83, 9.83, 12.04], [2.5, 7.13, 12.15], [2.5, 0.46, 12.35], [0.83, 6.12, 12.47], [0.83, 1.47, 12.67], [2.5, 4.17, 12.75], [2.5, 8.57, 13.57], [0.83, 2.74, 14.15], [0.83, 7.15, 14.97], [2.5, 9.84, 15.04], [2.5, 5.2, 15.25], [0.83, 10.86, 15.36], [0.83, 4.19, 15.57], [2.5, 1.49, 15.64], [2.5, 8.4, 16.46], [0.83, 2.92, 17.04], [0.83, 9.83, 17.87], [2.5, 7.13, 17.94], [2.5, 0.46, 18.15], [0.83, 6.12, 18.26], [0.83, 1.47, 18.47], [2.5, 4.17, 18.54], [2.5, 8.57, 19.36], [0.83, 2.74, 19.94], [0.83, 7.15, 20.76], [2.5, 9.84, 20.83], [2.5, 5.2, 21.04], [0.83, 10.86, 21.16], [0.83, 4.17, 21.34], [2.49, 1.46, 21.47], [2.5, 8.43, 22.2], [0.84, 2.91, 22.89], [0.88, 9.82, 23.72], [2.57, 7.16, 23.6], [2.44, 0.51, 23.98], [0.89, 6.1, 23.84], [0.73, 1.45, 24.41], [2.51, 4.23, 24.15], [2.6, 8.48, 25.06], [0.46, 2.48, 26.05], [0.99, 7.13, 26.22], [2.91, 5.47, 27.4], [2.26, 2.41, 26.93], [5.84, 6.97, 6.62], [4.17, 5.93, 6.53], [5.84, 4.06, 7.19], [5.83, 8.29, 7.9], [4.17, 2.78, 8.3], [4.17, 7.15, 9.33], [5.83, 9.79, 9.09], [5.83, 5.16, 9.47], [4.17, 10.8, 9.52], [4.17, 4.13, 9.8], [5.83, 1.43, 9.78], [5.83, 8.42, 10.71], [4.16, 2.89, 11.25], [4.17, 9.83, 12.04], [5.83, 7.13, 12.15], [5.83, 0.46, 12.35], [4.17, 6.12, 12.47], [4.17, 1.47, 12.67], [5.83, 4.17, 12.75], [5.83, 8.57, 13.57], [4.17, 2.74, 14.15], [4.17, 7.15, 14.97], [5.83, 9.84, 15.04], [5.83, 5.2, 15.25], [4.17, 10.86, 15.36], [4.17, 4.19, 15.57], [5.83, 1.49, 15.64], [5.83, 8.4, 16.46], [4.17, 2.92, 17.04], [4.17, 9.83, 17.87], [5.83, 7.13, 17.94], [5.83, 0.46, 18.15], [4.17, 6.12, 18.26], [4.17, 1.47, 18.47], [5.83, 4.17, 18.54], [5.83, 8.57, 19.36], [4.17, 2.74, 19.94], [4.17, 7.15, 20.76], [5.83, 9.84, 20.83], [5.83, 5.2, 21.04], [4.17, 10.86, 21.16], [4.16, 4.17, 21.32], [5.82, 1.46, 21.46], [5.83, 8.43, 22.24], [4.15, 2.92, 22.84], [4.2, 9.84, 23.71], [5.88, 7.17, 23.67], [5.74, 0.5, 23.94], [4.2, 6.09, 23.86], [4.1, 1.5, 24.36], [5.84, 4.26, 24.13], [5.96, 8.5, 25.15], [3.76, 2.87, 25.73], [4.28, 7.27, 26.3], [5.91, 5.25, 26.39], [5.25, 3.38, 26.9], [2.8, 11.02, 39.55], [5.11, 11.02, 38.88], [0.64, 11.02, 38.9], [3.93, 1.59, 38.74], [1.75, 1.59, 38.22], [6.12, 1.59, 37.72], [3.18, 11.02, 37.33], [0.87, 11.02, 36.62], [5.31, 11.02, 36.53], [1.96, 1.59, 35.99], [4.18, 1.59, 35.96], [6.49, 1.59, 35.25], [2.77, 11.02, 34.93], [5.08, 11.03, 34.27], [0.64, 11.02, 34.13], [3.97, 1.59, 33.68], [1.74, 1.59, 33.57], [6.07, 1.59, 32.83], [3.19, 11.04, 32.51], [0.86, 11.01, 31.86], [5.31, 11.05, 31.71], [2.0, 1.59, 31.37], [4.18, 1.6, 30.96], [6.57, 1.55, 30.43], [2.84, 10.91, 30.08], [5.18, 11.03, 29.46], [0.71, 11.08, 28.97], [4.29, 1.6, 28.67], [2.11, 1.56, 29.1], [6.54, 1.7, 28.02], [2.8, 3.48, 39.55], [5.11, 3.48, 38.88], [0.64, 3.48, 38.9], [3.93, 5.36, 38.74], [1.75, 5.36, 38.22], [6.12, 5.36, 37.72], [3.18, 3.47, 37.33], [0.87, 3.48, 36.62], [5.31, 3.48, 36.53], [1.96, 5.36, 35.99], [4.18, 5.36, 35.96], [6.49, 5.36, 35.25], [2.77, 3.48, 34.93], [5.08, 3.48, 34.27], [0.64, 3.48, 34.13], [3.97, 5.36, 33.68], [1.75, 5.36, 33.53], [6.08, 5.35, 32.88], [3.19, 3.46, 32.53], [0.87, 3.47, 31.86], [5.31, 3.46, 31.71], [1.98, 5.38, 31.27], [4.21, 5.37, 31.16], [6.53, 5.35, 30.5], [2.85, 3.58, 30.13], [5.14, 3.54, 29.44], [0.72, 3.42, 29.31], [3.89, 5.35, 28.8], [1.65, 5.38, 28.86], [6.1, 5.38, 28.2], [2.8, 7.25, 39.55], [5.11, 7.25, 38.88], [0.64, 7.25, 38.9], [3.93, 9.13, 38.74], [1.75, 9.14, 38.22], [6.12, 9.14, 37.72], [3.18, 7.25, 37.33], [0.87, 7.25, 36.62], [5.31, 7.25, 36.53], [1.96, 9.14, 35.99], [4.18, 9.13, 35.96], [6.49, 9.14, 35.25], [2.77, 7.25, 34.93], [5.08, 7.25, 34.27], [0.64, 7.25, 34.13], [3.97, 9.13, 33.68], [1.75, 9.14, 33.53], [6.09, 9.15, 32.86], [3.18, 7.25, 32.55], [0.86, 7.26, 31.87], [5.32, 7.24, 31.77], [1.99, 9.13, 31.28], [4.23, 9.12, 31.17], [6.52, 9.16, 30.48], [2.82, 7.25, 30.13], [5.07, 7.2, 29.5], [0.62, 7.25, 29.37], [4.0, 9.15, 28.89], [1.77, 9.1, 28.9], [6.18, 9.12, 28.25]], "relaxed_positions_A": [[2.5, 6.97, 6.62], [0.84, 5.93, 6.53], [2.5, 4.06, 7.19], [2.5, 8.29, 7.9], [0.83, 2.78, 8.3], [0.83, 7.15, 9.33], [2.5, 9.79, 9.09], [2.5, 5.16, 9.47], [0.83, 10.8, 9.52], [0.83, 4.13, 9.8], [2.5, 1.43, 9.78], [2.5, 8.42, 10.71], [0.83, 2.89, 11.25], [0.83, 9.83, 12.04], [2.5, 7.13, 12.15], [2.5, 0.46, 12.35], [0.83, 6.12, 12.47], [0.83, 1.47, 12.67], [2.5, 4.17, 12.75], [2.5, 8.57, 13.57], [0.83, 2.74, 14.15], [0.83, 7.15, 14.97], [2.5, 9.84, 15.04], [2.5, 5.2, 15.25], [0.83, 10.86, 15.36], [0.83, 4.19, 15.57], [2.5, 1.49, 15.64], [2.5, 8.4, 16.46], [0.83, 2.92, 17.04], [0.83, 9.83, 17.87], [2.5, 7.13, 17.94], [2.5, 0.46, 18.15], [0.83, 6.12, 18.26], [0.83, 1.47, 18.47], [2.5, 4.17, 18.54], [2.5, 8.57, 19.36], [0.83, 2.74, 19.94], [0.83, 7.15, 20.76], [2.5, 9.84, 20.83], [2.5, 5.2, 21.04], [0.83, 10.86, 21.16], [0.83, 4.17, 21.34], [2.49, 1.46, 21.47], [2.5, 8.43, 22.2], [0.84, 2.91, 22.88], [0.87, 9.82, 23.74], [2.56, 7.16, 23.61], [2.44, 0.51, 23.96], [0.89, 6.09, 23.84], [0.74, 1.44, 24.39], [2.53, 4.23, 24.12], [2.59, 8.46, 25.07], [0.46, 2.48, 26.03], [1.0, 7.1, 26.21], [2.89, 5.48, 27.39], [2.26, 2.37, 26.89], [5.84, 6.97, 6.62], [4.17, 5.93, 6.53], [5.84, 4.06, 7.19], [5.83, 8.29, 7.9], [4.17, 2.78, 8.3], [4.17, 7.15, 9.33], [5.83, 9.79, 9.09], [5.83, 5.16, 9.47], [4.17, 10.8, 9.52], [4.17, 4.13, 9.8], [5.83, 1.43, 9.78], [5.83, 8.42, 10.71], [4.16, 2.89, 11.25], [4.17, 9.83, 12.04], [5.83, 7.13, 12.15], [5.83, 0.46, 12.35], [4.17, 6.12, 12.47], [4.17, 1.47, 12.67], [5.83, 4.17, 12.75], [5.83, 8.57, 13.57], [4.17, 2.74, 14.15], [4.17, 7.15, 14.97], [5.83, 9.84, 15.04], [5.83, 5.2, 15.25], [4.17, 10.86, 15.36], [4.17, 4.19, 15.57], [5.83, 1.49, 15.64], [5.83, 8.4, 16.46], [4.17, 2.92, 17.04], [4.17, 9.83, 17.87], [5.83, 7.13, 17.94], [5.83, 0.46, 18.15], [4.17, 6.12, 18.26], [4.17, 1.47, 18.47], [5.83, 4.17, 18.54], [5.83, 8.57, 19.36], [4.17, 2.74, 19.94], [4.17, 7.15, 20.76], [5.83, 9.84, 20.83], [5.83, 5.2, 21.04], [4.17, 10.86, 21.16], [4.17, 4.17, 21.32], [5.82, 1.46, 21.46], [5.83, 8.44, 22.24], [4.17, 2.92, 22.83], [4.19, 9.84, 23.72], [5.88, 7.17, 23.67], [5.76, 0.49, 23.9], [4.21, 6.09, 23.85], [4.12, 1.49, 24.34], [5.85, 4.25, 24.13], [5.97, 8.49, 25.16], [3.78, 2.87, 25.71], [4.29, 7.25, 26.28], [5.89, 5.25, 26.39], [5.22, 3.42, 26.92], [2.78, 11.03, 39.57], [5.09, 11.03, 38.91], [0.62, 11.03, 38.93], [3.91, 1.6, 38.76], [1.73, 1.6, 38.25], [6.1, 1.6, 37.74], [3.16, 11.03, 37.35], [0.85, 11.03, 36.65], [5.29, 11.03, 36.55], [1.94, 1.6, 36.02], [4.16, 1.6, 35.99], [6.47, 1.6, 35.28], [2.75, 11.03, 34.96], [5.06, 11.03, 34.3], [0.62, 11.03, 34.15], [3.95, 1.6, 33.7], [1.72, 1.6, 33.58], [6.04, 1.6, 32.84], [3.19, 11.05, 32.51], [0.85, 11.02, 31.88], [5.3, 11.07, 31.69], [2.0, 1.59, 31.38], [4.16, 1.61, 30.93], [6.57, 1.57, 30.43], [2.83, 10.93, 30.07], [5.15, 11.03, 29.45], [0.7, 11.12, 29.0], [4.28, 1.59, 28.63], [2.1, 1.6, 29.11], [6.54, 1.72, 27.99], [2.78, 3.48, 39.57], [5.09, 3.48, 38.91], [0.62, 3.49, 38.93], [3.91, 5.37, 38.76], [1.73, 5.37, 38.25], [6.1, 5.37, 37.74], [3.16, 3.48, 37.35], [0.85, 3.48, 36.65], [5.29, 3.48, 36.55], [1.94, 5.37, 36.02], [4.16, 5.37, 35.99], [6.47, 5.37, 35.28], [2.75, 3.48, 34.96], [5.06, 3.49, 34.3], [0.62, 3.48, 34.15], [3.95, 5.37, 33.7], [1.74, 5.37, 33.54], [6.07, 5.36, 32.9], [3.19, 3.47, 32.53], [0.86, 3.49, 31.88], [5.31, 3.46, 31.69], [1.96, 5.39, 31.27], [4.19, 5.38, 31.17], [6.51, 5.36, 30.53], [2.84, 3.6, 30.14], [5.12, 3.54, 29.42], [0.71, 3.43, 29.29], [3.87, 5.36, 28.79], [1.63, 5.39, 28.87], [6.09, 5.39, 28.22], [2.78, 7.26, 39.57], [5.09, 7.26, 38.91], [0.62, 7.26, 38.93], [3.91, 9.14, 38.76], [1.73, 9.14, 38.25], [6.1, 9.14, 37.74], [3.16, 7.25, 37.35], [0.85, 7.26, 36.65], [5.29, 7.26, 36.55], [1.94, 9.14, 36.02], [4.16, 9.14, 35.99], [6.47, 9.14, 35.28], [2.75, 7.26, 34.96], [5.06, 7.26, 34.3], [0.62, 7.26, 34.15], [3.95, 9.14, 33.7], [1.73, 9.14, 33.55], [6.07, 9.16, 32.88], [3.17, 7.25, 32.55], [0.85, 7.27, 31.88], [5.31, 7.25, 31.77], [1.98, 9.15, 31.28], [4.21, 9.13, 31.18], [6.5, 9.17, 30.49], [2.81, 7.26, 30.13], [5.05, 7.2, 29.51], [0.6, 7.27, 29.35], [3.98, 9.15, 28.88], [1.74, 9.13, 28.91], [6.17, 9.13, 28.23]], "largest_force_eV_per_A": 0.017}, "notes_on_the_results": {"warnings": ["SrZnO₂'s bare levels, and so the dipole, are those of its partly filled plane, and may be far from a real surface's. So may the line-up, where the crystals hardly bond.", "The joined cell has rearranged, moving an atom of Zn in SrZnO₂ by 2.3 Å, and another search could end elsewhere.", "The crystals have begun to react or mix, and the values include that. These atoms have lost at least half of their shortest bonds to their own crystal, and are bonded to the other: 1 O of SrZnO₂ (from Zn to Si) and 1 O of SrZnO₂ (from Zn to Co).", "Co₂Si relaxed to a volume 6% under that of the measured structure from which it started."]}, "run_times": ["structure search with the learned potential PET-MAD and D3 (202 atoms): 451 s on 16 vCPUs (AMD EPYC).", "r²SCAN+rVV10 potentials and edges of a bulk crystal in our DFT code (16 atoms): 10 s on 16 vCPUs (Intel Xeon).", "HSE06 band edges of a bulk crystal in our DFT code (16 atoms): 8 s on 16 vCPUs (AMD EPYC).", "r²SCAN+rVV10 relaxation of a slab in our DFT code, 7 runs (90 to 202 atoms): 210 to 1,447 s each on 16 vCPUs (Intel Xeon).", "r²SCAN+rVV10 single point of a slab in our DFT code, 3 runs (202 atoms): 600 to 709 s each on 60 vCPUs (Intel Xeon).", "r²SCAN+rVV10 single point of a slab in our DFT code, 4 runs (90 to 112 atoms): 185 to 299 s each on 16 vCPUs (Intel Xeon)."]}